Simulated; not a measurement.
{"formula": "LiAgMn2Br6", "space_group": "R3", "property": "effective masses", "method": {"name": "r²SCAN+U+rVV10 without spin–orbit coupling or phonons, as the bare bands' conductivity masses, averaged over each edge's carriers at 300 K", "program": "The DFT code and BoltzTraP2 26.3.1"}, "notes": ["A carrier's mass is the harmonic mean over directions.", "The distance to the next band is the least at one k-point, among the states within 0.1 eV of the edge.", "A density-of-states mass is that of one band with both spins which would hold as many carriers.", "The moments are held in their order, which a real crystal may have lost at 300 K. Another order, even of nearly the same energy, can halve or double a heavy mass.", "These masses can depend strongly on the U, and with the same U two codes differed by a quarter in one of our tests. Real carriers in such a crystal may hop as small polarons, which are left out.", "Coordinates of k are in the reciprocal axes of the conventional cell.", "The remaining notes are on the crystal's structure and ground state.", "In our tests on five chlorides and bromides, the gap in r²SCAN with a U was up to 1.5 eV too narrow.", "r²SCAN+U+rVV10 can choose the wrong magnetic order, or give one to a crystal that really has none."], "caution": "Some of these results are doubtful; see the notes after them.", "values": {"electron_mass_mₑ": 0.34, "electron_density_of_states_mass_mₑ": 0.3, "effective_density_of_conduction_states_at_300_K_per_cm3": 4.2e+18, "conduction_bottom_at": "Γ", "distance_to_the_next_conduction_band_of_its_spin_eV": 0.44, "distance_to_the_conduction_bottom_of_the_other_spin_eV": 0.01, "hole_mass_mₑ": 3.7, "hole_masses_by_direction_mₑ": {"in the ab plane": 3.7, "along c": 3.7}, "hole_density_of_states_mass_mₑ": 3.4, "effective_density_of_valence_states_at_300_K_per_cm3": 1.6e+20, "valence_top_at": "near k = (0, 0, 0.67)", "distance_to_the_next_valence_band_of_its_spin_eV": 0.0, "distance_to_the_valence_top_of_the_other_spin_eV": 0.04}, "structure": {"cell": {"a": 6.838, "c": 18.537}, "sites": [["Li", "3a", 0, 0, 0], ["Ag", "3a", 0, 0, 0.4888], ["Mn", "3a", 0, 0, 0.1913], ["Mn", "3a", 0, 0, 0.6845], ["Br", "9b", 0.0148, 0.6742, 0.2652], ["Br", "9b", 0.0386, 0.3455, 0.763]], "relaxed_in": "r²SCAN+U+rVV10 (U = 1.7 eV on Mn)", "starting_structure": "a calculated one from the Alexandria database"}, "ground_state": {"method": "r²SCAN+U+rVV10", "program": "dft", "energy_above_hull_meV_per_atom": 38, "magnetic_order": "ferrimagnetic"}, "notes_on_the_results": {"notes": ["The remaining notes are on the crystal's structure and ground state.", "Its opposed Mn moments are equal, as in an antiferromagnet, and it counts as ferrimagnetic only because no symmetry relates their sites."], "on_the_method": {"known_error": "We have no test on magnets or on bands as narrow as its holes', whose masses depend strongly on the functional and the U, and whose real carriers often hop as small polarons."}}, "run_times": {"this_property": ["r²SCAN+U+rVV10 single point with band energies, 7 runs (10 atoms, 196 k-points, spin-polarised): from 13 s (bands at 1 k-point) to 81 s (bands at 320 k-points) on 16 vCPUs (Intel Xeon), summing to 4.7 min.", "BoltzTraP2, band interpolation and Boltzmann transport (10 atoms, 6 bands, 497 irreducible k-points): 22 s on 4 vCPUs (AMD EPYC).", "Together these used 76 vCPU-minutes."]}}